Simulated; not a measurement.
{"property": "core-level binding energies and their shifts (XPS)", "surface": "hydroxylated wurtzite ZnO(10-10), with 3.0 terminal OH, 3.0 bridging OH and 3.0 H₂O per nm²", "species": "What this step leaves on the surface.", "step": "First ligand exchange, on hydroxylated wurtzite ZnO(10-10), with 3.0 terminal OH, 3.0 bridging OH and 3.0 H₂O per nm²: SiH₂(NEt₂)₂ binds at O–H and loses NEt₂ as HNEt₂", "equation": "O–H* + SiH₂(NEt₂)₂ → O–SiH₂(NEt₂)* + HNEt₂", "notation": "A star marks what is bound to the surface. NEt₂ is diethylamido.", "molecules": ["SiH₂(NEt₂)₂, bis(diethylamino)silane (BDEAS)", "HNEt₂, diethylamine"], "structure_from": "r²SCAN+rVV10 in our DFT code relaxed it, after a search with a learned potential. In that functional the step's energy is -1.02 eV, where a negative one is downhill. That doesn't show that the step occurs, and the product may have lower forms.", "series": ["Core levels after a step on several surfaces: SiH₂(NEt₂)₂ binds at X–H and loses NEt₂ as HNEt₂, changing the surface", "Core levels after a step on hydroxylated wurtzite ZnO(10-10), with 3.0 terminal OH, 3.0 bridging OH and 3.0 H₂O per nm²: SiH₂L₂ binds at O–H and loses L as HL, changing the ligand L"], "slab": "The slab was cut from the bulk crystal, with 4 bilayers, of which the lowest 2 are held. Water was partly split on it, at places that were sought with the learned potential PET-MAD and ranked in r²SCAN+rVV10. Its back has the same ending, which is held too. Here its cell has 80 O, 64 Zn, 43 H, Si, 4 C and N in all, on 1.34 nm², which makes 0.75 of the added species per nm².", "definition": "A binding energy is the energy that takes one electron out of that atom's core shell, with the other electrons relaxed and the nuclei held, as in the main line of an X-ray photoelectron spectrum (XPS). It counts from the clean face's vacuum level, with the substrate's own lines held where they are on the clean face, as spectra are aligned in practice. A measured spectrum counts from the sample's Fermi level, and so lies several eV lower, so it's the distances between the lines here, the substrate's included, that compare with one. A shift is this line less the other, so that a positive one is a higher binding energy. Its initial-state part is the change in the depth of the shell's Kohn–Sham level without a hole, and its final-state part is the rest, which is negative where the hole is better screened. Satellites, multiplets and vibrations are left out.", "method": "Plane-wave PAW DFT in VASP 6.6.1, in r²SCAN, HSE06 and PBEsol, all on that one structure, with a cutoff of 450 eV, real-space projectors, Gaussian smearing of 0.05 eV, the Γ point, and the Coulomb kernel cut off across the vacuum. The PAW files are O, Zn, H, Si_GW, C and N_GW. Each energy is the difference of two self-consistent total energies, with and without the hole (ΔSCF). The hole is spherical and has no spin, and the rest of the core is frozen. The runs have no spin. The electron leaves the slab. Our own classical correction turns the thin slab, with a hole in every cell, into a thick solid with one hole. It treats the hole as a charge in a layered dielectric (after Komsa and Pasquarello, Phys. Rev. Lett. 110, 095505, 2013), whose permittivity is the slab's own answer to a field in r²SCAN. With a hole the bands' fillings are held, with few or no empty bands, so VASP's warnings of too few bands and of their order are expected. The energy is minimised until a step gains under 3 meV, or for at most 16 steps (twice, if those still gain over 30), in PBEsol from the ground state's orbitals, and then in each other functional from the last one's. That aims at the state which grows out of the ground state, though where the hole pulls an empty level down, electrons can drift into it. Charges are Bader's, from critic2, and count the hole's own. They're only a rough guide to a shift, since a hole makes its atom's basin swell, and the border between two atoms of one element moves easily. So a species' gain of Bader electrons overstates what the hole draws from the slab, most of all where its atom is bonded to the surface. A bond here is a distance within about 0.4 Å of the sum of two covalent radii. For H that is 0.3 Å, so a line's fragment may be named without an H that bridges to the surface.", "scale": "The calculation gives only differences, so each functional is made to match one measured line of each element, which no shift depends on: Si 2p3/2 at 107.1 eV in SiH4 gas (our estimate from the 107.3 eV that Ozaki et al., 2016 give for Si 2p, which we take for the doublet's centre); N 1s at 405.52 eV in NH3 gas (as given by Jana and Herbert, 2023); C 1s at 290.84 eV in CH4 gas (as given by Wang and Chong, 2025); O 1s at 539.9 eV in H2O gas (as given by Ozaki et al., 2016); Zn 2p3/2 at 1021.8 eV from the Fermi level in zinc (as given by the X-Ray Data Booklet), with HSE06 made to match r²SCAN on ZnMe2 gas instead. ", "known_errors": "Our lab check was on OH, water and small molecules on oxides, half of them on TiO₂. r²SCAN missed 14 measured shifts between two lines of one element in one sample by 0.30 eV on average, or 11% of their mean size (HSE06 by 0.31 eV and PBEsol by 0.29 eV), and by 1.1 at most, and had the right sign in 14 of the 14 of 0.2 eV or more. It missed 4 distances between lines of unlike elements by 0.34 eV on average, or 0.16% (HSE06 by 0.26 eV and PBEsol by 0.53 eV), and by 0.5 at most. That met our own marks. It had no case like this one, with such a species on this sort of substrate, so these values' errors may be larger. The scale of Zn is set in a metallic crystal, and carries over to other materials less well. On such scales r²SCAN's binding energies of gases were off from measurements by -0.1 to +0.1 eV for Sn, -1.2 to -0.3 eV for Ti, -1.1 to -0.3 eV for Cr, +0.3 to +0.4 eV for Fe and +0.2 to +0.9 eV for Co (at most 0.3%), and no other element was tested. A distance between such a line and another element's has that error too, and shifts between like compounds should be surer. On the molecules by which we chose the PAW files, r²SCAN's shifts differed on average from those of all-electron PySCF, whose whole core relaxes, by 0.18 eV for Si (7%; 6 molecules; 0.11 eV in the final-state part alone), 0.04 eV for N (1%; 8 molecules; 0.02 eV in the final-state part alone), 0.05 eV for C (1%; 10 molecules; 0.03 eV in the final-state part alone), 0.03 eV for O (2%; 8 molecules; 0.05 eV in the final-state part alone) and 0.14 eV for Zn (6%; 3 molecules; 0.29 eV in the final-state part alone). In tests on a few insulators and semiconductors, a line moved by 0.03 eV on average and 0.16 at most with the holes twice as far apart, at the same coverage (21 holes, in PBEsol); by 0.03 eV on average and 0.10 at most with a thicker slab (9 holes, in PBEsol); by 0.01 eV on average and 0.08 at most with a finer k-mesh (15 holes, in PBEsol); by 0.03 eV on average and 0.13 at most with a cutoff of 600 eV and exact projectors (9 holes, in r²SCAN). Between our thin slabs of one compound, the distance of the substrate's own lines from each other varies by up to about 0.4 eV (0.7 in SrTiO₃). No shift of a surface species from a free molecule was checked against measurements, and such a one also has the error of the face's vacuum level. The lines are for this coverage, and include the field of the species in the other cells. In three PBEsol tests outside metals, a quarter of the coverage moved a line by 0.14 to 0.37 eV, or 14 to 27% of the species' change to the vacuum level. A line also depends on its structure: bonds 0.02 Å shorter moved one molecule's Hf 4f by 0.22 eV.", "substrate": {"about": "Its own lines are of a hole on one atom near the clean slab's middle, which is only 6 Å under its outermost atoms, moved by their initial-state shifts to the mean of that element's atoms there.", "binding_energy_eV": {"Zn 2p3/2": {"r²SCAN": 1025.69, "HSE06": 1025.85, "PBEsol": 1025.55}, "O 1s": {"r²SCAN": 534.95, "HSE06": 534.95, "PBEsol": 535.05}}, "electronic_permittivity_in_the_slab's_middle_in_r²SCAN": 4.2, "change_of_the_vacuum_level_from_the_clean_face's_in_r²SCAN_eV": 0.1}, "lines": [{"line": "Si 2p3/2", "atom": "Si1", "which_is": "Si in C4H12NSi, bonded to 2 H and N, and to O of the surface", "atoms_like_it_with_itself": 1, "bond_lengths_ang": {"H": [1.48, 1.49], "N": [1.72], "surface O": [1.64]}, "height_over_the_clean_face's_outermost_heavy_atom_ang": 1.6, "binding_energy_eV": {"r²SCAN": 105.45, "HSE06": 105.53, "PBEsol": 105.31}, "shifts": [{"from": "free SiH2(NEt2)2's Si bonded to 2 H and 2 N", "eV": {"r²SCAN": -0.67, "HSE06": -0.63, "PBEsol": -0.75}, "initial-state_part_in_r²SCAN_eV": 0.11, "final-state_part_in_r²SCAN_eV": -0.78}], "in_r²SCAN": {"bader_charge_without_and_with_the_hole_e": [2.89, 2.5], "species'_gain_of_bader_electrons_with_the_hole": 0.27, "correction_for_the_hole's_images_already_included_eV": 3.07}}, {"line": "N 1s", "atom": "N2", "which_is": "N in C4H12NSi, bonded to 2 C and Si", "atoms_like_it_with_itself": 1, "bond_lengths_ang": {"C": [1.46, 1.46], "Si": [1.72]}, "height_over_the_clean_face's_outermost_heavy_atom_ang": 1.8, "binding_energy_eV": {"r²SCAN": 402.72, "HSE06": 402.81, "PBEsol": 402.82}, "shifts": [{"from": "free SiH2(NEt2)2's N bonded to 2 C and Si", "eV": {"r²SCAN": -0.82, "HSE06": -0.76, "PBEsol": -0.88}, "initial-state_part_in_r²SCAN_eV": 0.06, "final-state_part_in_r²SCAN_eV": -0.88}], "in_r²SCAN": {"bader_charge_without_and_with_the_hole_e": [-1.57, -1.34], "species'_gain_of_bader_electrons_with_the_hole": 0.12, "correction_for_the_hole's_images_already_included_eV": 3.13}}, {"line": "C 1s", "atom": "C3", "which_is": "C in C4H12NSi, bonded to 2 H, N and C", "atoms_like_it_with_itself": 2, "bond_lengths_ang": {"H": [1.09, 1.1], "N": [1.46], "C": [1.52]}, "height_over_the_clean_face's_outermost_heavy_atom_ang": 1.8, "binding_energy_eV": {"r²SCAN": 290.08, "HSE06": 290.18, "PBEsol": 290.03}, "shifts": [{"from": "free SiH2(NEt2)2's C bonded to 2 H, N and C", "eV": {"r²SCAN": -1.08, "HSE06": -1.01, "PBEsol": -1.15}, "initial-state_part_in_r²SCAN_eV": -0.11, "final-state_part_in_r²SCAN_eV": -0.97}], "in_r²SCAN": {"bader_charge_without_and_with_the_hole_e": [0.41, -0.72], "species'_gain_of_bader_electrons_with_the_hole": 0.09, "range_of_the_like_atoms'_initial-state_shifts_from_this_one_eV": [0.0, 0.11], "correction_for_the_hole's_images_already_included_eV": 3.13}}, {"line": "C 1s", "atom": "C4", "which_is": "C in C4H12NSi, bonded to 3 H and C", "atoms_like_it_with_itself": 2, "bond_lengths_ang": {"H": [1.09, 1.09, 1.09], "C": [1.52]}, "height_over_the_clean_face's_outermost_heavy_atom_ang": 3.2, "binding_energy_eV": {"r²SCAN": 289.4, "HSE06": 289.47, "PBEsol": 289.35}, "shifts": [{"from": "free SiH2(NEt2)2's C bonded to 3 H and C", "eV": {"r²SCAN": -0.8, "HSE06": -0.74, "PBEsol": -0.87}, "initial-state_part_in_r²SCAN_eV": -0.1, "final-state_part_in_r²SCAN_eV": -0.7}], "in_r²SCAN": {"bader_charge_without_and_with_the_hole_e": [-0.07, -1.08], "species'_gain_of_bader_electrons_with_the_hole": 0.08, "range_of_the_like_atoms'_initial-state_shifts_from_this_one_eV": [0.0, 0.14], "correction_for_the_hole's_images_already_included_eV": 3.3}}, {"line": "O 1s", "atom": "O5", "which_is": "surface O bonded to Zn, and to Si of the species", "atoms_like_it_with_itself": 1, "bond_lengths_ang": {"Zn": [1.94], "species Si": [1.64]}, "hydrogen_bonds": ["accepted from O, 1.80 Å from the H", "accepted from O, 1.74 Å from the H"], "height_over_the_clean_face's_outermost_heavy_atom_ang": 0.1, "binding_energy_eV": {"r²SCAN": 535.25, "HSE06": 535.24, "PBEsol": 535.32}, "shifts": [{"from": "the substrate's own line", "eV": {"r²SCAN": 0.3, "HSE06": 0.29, "PBEsol": 0.27}, "initial-state_part_in_r²SCAN_eV": -0.5, "final-state_part_in_r²SCAN_eV": 0.8}], "in_r²SCAN": {"bader_charge_without_and_with_the_hole_e": [-1.5, -0.9], "correction_for_the_hole's_images_already_included_eV": 2.9}}], "agreement_of_the_functionals": {"shifts_whose_sign_they_agree_on": 5, "shifts_whose_sign_they_disagree_on": 0, "their_mean_span": "0.11 eV, or 15% of the shifts' mean size"}, "clean_face's_top_atoms'_binding_energies_in_r²SCAN_eV": ["O bonded to H and Zn, 0.0 Å deep: 536.17", "O bonded to 2 H and Zn, 0.0 Å deep: 537.30", "O bonded to H and 3 Zn, 1.6 Å deep: 536.60", "O bonded to 3 Zn, 1.6 Å deep: 534.72", "O bonded to 4 Zn, 2.6 Å deep: 534.95"], "structure": {"about": "In Å, with z along the outward normal. The atoms with lines are numbered, and the rest of the species and the slab's nearest atoms follow.", "cell_ang": [[12.903, 0.0, 0.0], [0.0, 10.392, 0.0], [0.0, 0.0, 28.0]], "atoms": ["Si1 0.00 0.00 0.00", "N2 -0.24 1.68 0.27", "C3 -1.58 2.26 0.24", "C4 -2.21 2.44 1.62", "O5 0.57 -0.33 -1.50", "H 1.01 -0.51 0.97", "H -1.30 -0.68 0.21", "C 2.16 2.30 0.29", "C 0.78 2.52 0.89", "H 2.54 1.29 0.50", "H 2.14 2.43 -0.79", "H 2.88 3.01 0.71", "H 0.83 2.38 1.97", "H 0.50 3.57 0.72", "H -1.53 3.23 -0.27", "H -2.22 1.62 -0.36", "H -2.31 1.48 2.12", "H -3.20 2.89 1.53", "H -1.61 3.10 2.25", "H 2.31 -0.32 -1.40", "H 0.31 -1.89 -2.35", "Zn 0.25 0.77 -3.06", "H 0.01 5.16 -0.78", "H 3.37 4.04 -1.94", "H -3.11 4.01 -1.96", "O -3.34 -0.28 -1.57", "H 0.28 3.30 -2.32", "H 2.24 4.97 -1.36", "O 0.57 4.95 -1.53", "O 0.24 -2.41 -3.19", "O 3.46 2.82 -3.14", "O 3.28 -0.32 -1.59", "O -3.26 4.92 -1.55", "O 3.22 4.95 -1.55", "H -3.15 -1.18 -1.95", "O 1.83 0.24 -4.14", "Zn -3.02 0.90 -3.17", "H -4.32 -0.28 -1.39", "H 3.42 -1.22 -2.03", "O 0.24 2.78 -3.16", "Zn 3.45 0.91 -3.18", "O -3.00 2.81 -3.14", "O -1.37 0.24 -4.05"]}, "run_times": ["the ground state of a slab in VASP, in PBEsol and then r²SCAN and then HSE06, with its answer to a field (193 atoms): 5,490 s on 16 vCPUs (AMD EPYC).", "a core hole of a slab in VASP, in PBEsol and then r²SCAN and then HSE06, 5 runs (193 atoms): 3,240 to 4,865 s each on 16 vCPUs (AMD EPYC)."]}